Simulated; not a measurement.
{"formula": "Zr5Ru", "space_group": "C2/m", "property": "Bader charges", "method": {"name": "r²SCAN, with Bader's analysis of the density", "program": "our DFT code", "known_error": "In our tests on over 100 crystals, our DFT code's and VASP's mean charges of an element differed by 0.01 e in the median, and by about 0.3 e at most, in perchlorates, where our DFT code's match a calculation with all the electrons."}, "notes": ["Sites are numbered by element in the order of the structure's list, and are given only where an element's atoms differ by 0.05 e or more.", "A Bader charge is not an oxidation state: in a salt it's usually smaller, and in an alloy it also counts how the atoms share the space.", "Our own script averages the atoms' charges, and gives any maximum of the density on a bond between two like atoms of a non-metal or metalloid to those atoms.", "Electrons between the atoms, as in an electride, count as an atom's unless the density has a maximum there."], "values": {"mean_charges_e": {"Zr": 0.41, "Ru": -2.04}, "charges_of_unlike_sites_e": {"Zr1": 0.22, "Zr2": 0.46, "Zr3": 0.44}, "mean_basin_volumes_Å3": {"Zr": 20.4, "Ru": 25.5}}, "structure": {"cell": {"a": 11.007, "b": 3.319, "c": 7.403, "beta": 109.71}, "sites": [["Zr", "2a", 0, 0, 0], ["Zr", "4i", 0.3304, 0, 0.1873], ["Zr", "4i", 0.3567, 0, 0.6416], ["Ru", "2c", 0, 0, 0.5]], "relaxed_in": "r²SCAN", "starting_structure": "a calculated one from the Alexandria database"}, "ground_state": {"method": "r²SCAN", "program": "our DFT code", "energy_above_hull_meV_per_atom": 46, "magnetic_order": "none"}, "run_times": {"this_property": ["Our DFT code, r²SCAN single point with Bader charges (6 atoms, 800 k-points): 39 s on 4 vCPUs (AMD EPYC)."]}}